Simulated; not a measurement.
{"formula": "BaTiSi3O9", "space_group": "P-6c2", "property": "relaxed structure and ground state", "method": {"name": "vdW-DF2", "program": "VASP 6.6.1", "in_general": "The crystal is relaxed with density functional theory in VASP, a plane-wave PAW code, using vdW-DF2, a nonlocal van der Waals functional, with spin. DFT starts from a learned potential's guess (PET-MAD or PET-OMat) where that lies near the starting structure, and from the starting structure too where the guess goes far. A few collinear magnetic orders are tried wherever a moment survives, and the relaxation keeps the starting symmetry unless such an order lowers it. All this is at 0 K, for perfectly ordered crystals, without zero-point energy, spin–orbit coupling or a Hubbard U. VASP gives the energies, forces and stresses, and our own optimiser moves the atoms and the cell, with the stress corrected for the finite cutoff."}, "structure": {"cell": {"a": 6.778, "c": 9.949}, "sites": [["Ba", "2a", 0, 0, 0], ["Ti", "2c", "1/3", "2/3", 0], ["Si", "6k", 0.4487, 0.0454, 0.25], ["O", "6k", 0.4129, 0.2724, 0.25], ["O", "12l", 0.0954, 0.4211, 0.1134]], "relaxed_in": "vdW-DF2", "starting_structure": "a measured one from the Crystallography Open Database", "before_relaxation": {"space_group": "P-6c2", "cell": {"a": 6.641, "c": 9.759}, "sites": [["Ba", "2a", 0, 0, 0], ["Ti", "2c", "1/3", "2/3", 0], ["Si", "6k", 0.4484, 0.0439, 0.25], ["O", "6k", 0.4132, 0.2726, 0.25], ["O", "12l", 0.0969, 0.4213, 0.1128]]}}, "values": {"volume_Å3_per_atom": 14.14, "density_g_per_cm3": 3.47, "formation_energy_eV_per_atom": -3.159, "band_gap_eV": 2.93, "least_direct_gap_eV": 2.95, "magnetic_order": "none"}, "measured": ["Measured at an unlisted temperature: a = 6.641 Å and c = 9.759 Å (Fischer, Zeitschrift für Kristallographie 129, 222, 1969; COD 9008168). The relaxed volume is 6.2% larger. In the measured cell, the relaxed fractional coordinates put every atom within 0.02 Å of its measured place."], "notes_on_the_results": {"notes": ["Relaxed BaTiSi₃O₉: space group P-6c2, 28 atoms in the primitive cell, 14.14 Å³ per atom, 3.47 g/cm³", "Neighbours: Ba has 12 O (6 at 2.83 and 6 at 3.50 Å). Ti has 6 O at 1.99 Å [TiO₆ octahedron]. Si has 4 O (2 at 1.63, 1 at 1.66 and 1 at 1.67 Å) [SiO₄ tetrahedron, angles 106 to 113°]. O1 has 2 Si at 1.66 and 1.67 Å (132° apart) and 2 Ba at 3.50 Å. O2 has 1 Si at 1.63 Å, 1 Ti at 1.99 Å (Si–O–Ti 137°) and 1 Ba at 2.83 Å. The shortest Si–Si distance is 3.05 Å, Ti–Si 3.37 Å, Ba–Si 3.82 Å and Ba–Ti 3.91 Å.", "Formation energy: −3.159 eV per atom, from bcc Ba (space group Im-3m), hcp Ti (space group P6_3/mmc), Si (space group Fd-3m) and O₂ molecules.", "Magnetism: no moments survive from a start with parallel spins.", "Band gap (vdW-DF2): 2.93 eV, indirect, from K to Γ. The least direct gap is 2.95 eV, at M."]}, "run_times": {"this_calculation": ["VASP, vdW-DF2 single point, 2 runs (28 atoms): 2.2 min (75 k-points) and 8.9 min (18 k-points, spin-polarised, light settings) on 32 vCPUs (AMD EPYC).", "The learned potential PET-OMat, finite-difference Hessian to precondition DFT's relaxation (28 atoms): 9 s on 4 vCPUs (AMD EPYC).", "VASP, vdW-DF2 relaxation (28 atoms, 18 k-points, 4 steps): 4.4 min on 32 vCPUs (AMD EPYC).", "VASP, vdW-DF2 single point with band energies (28 atoms, 48 k-points, bands at 46 k-points): 5.1 min on 32 vCPUs (AMD EPYC).", "Together these used 11 vCPU-hours."]}}